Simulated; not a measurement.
{"title": "A matched pair for the selective deposition of Mo: MoO₂Cl₂, with SiMe₃(NMe₂) as the inhibitor, on CoSi₂(111) and on HfO₂", "precursor": "MoO₂Cl₂ [dichlorodioxomolybdenum]", "inhibitor": "SiMe₃(NMe₂) [(dimethylamino)trimethylsilane]", "co-reactant": "H₂ [hydrogen]", "series": ["Selective deposition: MoO₂Cl₂ [dichlorodioxomolybdenum], after SiMe₃(NMe₂) [(dimethylamino)trimethylsilane], on two surfaces. The first is each member in turn, and the second is amorphous HfO₂ with 6.7 OH per nm²"], "method": "Plane-wave PAW DFT, on periodic slabs. Learned potentials quenched any glass and proposed the poses and paths, and r²SCAN+rVV10 refined the lowest, so it gives the structures, bond lengths and charges. The other functionals' energies are single points on those structures, with hybrids only where the slab has a gap. A lower pose or path may exist, and only a few sorts of first reaction were searched. On a layer those were up to three sorts at what is left of the surface, and one attack on the inhibitor.", "known_errors": "Such calculations failed our test of whether they predict a measured selectivity. A kinetic rule, which we fixed beforehand, turned their energies into a call of growth on one surface, on the other, or with no selectivity. It was right for 22 of 50 published cases (44%), where always saying “no selectivity” is right for 25. Of the 25 selective cases it got 6 and had 3 backwards, and it called 9 of the other 25 selective. Where all the functionals agreed it was right for 19 of 38. On 24 further cases it got 11, as does that same guess. This tests the slabs, the energies and that rule together, and says nothing of any one energy's accuracy. The simpler comparisons of rates that are given here weren't tested themselves, and neither they nor the methods' agreement should be read as a forecast of whether or where a film grows. Each surface is one small, ideal patch, which is taken to stay as it is. A rate is that of the most reactive site that was found, however scarce, so a face with few such sites can seem as reactive as one with many. Steps, grain boundaries, dirt, later reactions, the precursor's decomposition in the gas and the growth of nuclei are left out, so a ratio of first steps' rates isn't a film's selectivity. This method's transition states missed our check against measurements: r²SCAN+rVV10 put 18 of 19, mostly of small molecules on silicon and metals, lower against the gas than experiments do, and was off by 0.38 eV on average (76% of their mean size, or 3.7 decades in a rate at 250 °C), and rev-vdW-DF2 by 0.30 eV (59%). A second check judged r²SCAN+rVV10's mean errors by pass marks that we fixed beforehand. Its measurements are mostly of small molecules, and its desorptions mostly of weakly bound ones, near 200 K. The 55 free-energy barriers to desorption from metals were 22% off, mostly too high, which passes, but is no better than guessing one value for all (rev-vdW-DF2 was 30% off, mostly too low, and misses). Without Au and Ag r²SCAN+rVV10's error is 32%, which would miss. The 31 on bare oxides and graphite were 18% off, which passes (rev-vdW-DF2 was 29% off, and misses). The 20 prefactors of desorption were 1.5 decades off, mostly too high, which only just passes, but is no better than guessing one value for all. The 16 free-energy barriers to a first reaction on metals were 26% off, mostly too low, which misses (rev-vdW-DF2 was 26% off, mostly too low, and misses). The 14 free-energy barriers to a layer's decomposition on metals were 51% off, mostly too high, which misses, and is no better than guessing one value for all (rev-vdW-DF2 was 50% off, and misses). The worst was four times too high, in a perfect layer that left its fragments no free site, and 3 more layers gave no value. The 10 chances that a precursor reacts at a collision were 4.2 decades off, too high in 8, which misses, and is no better than guessing one value for all (rev-vdW-DF2 was 4.0 decades off, too high in 8, and misses). About half of those references are our estimates from the dose that saturates a face, whereas the calculation is for its best site. The 12 chances that H₂ or CH₄ reacts at a collision with a metal were 1.6 decades off, too high in 12, which passes (rev-vdW-DF2 was 1.0 decades off, too high in 10, and passes). The 43 full layers' densities were 27% off, which misses. On metals the outcome was right for 42 of 43 molecules that react on heating, and 18 of 27 that leave whole, which misses. Another 5 of its slowest cases hadn't ended. No rate was checked for a precursor of Mo, Ru or Hf, on a native oxide, or for any precursor on a layer.", "definitions": "Energies are electronic ones, in eV, with no zero-point term. A binding energy, a top and a reaction energy count from the surface and the molecule apart, and are negative where they lie lower. A reaction's top is its highest saddle, or what stands in for one, and its products may lie higher still. Its barrier is that top above the whole molecule's bound state, as it's given. No barrier was searched between that state and the gas or a path's start, so the desorption barrier is taken as the binding's size. A reaction's values are those of the site where its path was followed, and its product may lie lower at another. A table of the fastest reaction's rates takes each method's own fastest at each temperature. But on a layer each reaction's way in from the gas was followed too, and gives the top where it's the harder step. A layer's loss counts from the intact layer, with any co-reactant apart. It's that of one of the better-held molecules, so a weaker one may go sooner, and the last ones later. A method that has no value for it is given r²SCAN+rVV10's in the fates. Those and the uptakes are a freshly dosed layer's, before any co-reactant. A star marks what is bound to the surface, and ·H a molecule or ligand that has taken up a hydrogen.", "rates": {"about": "Rates are by transition-state theory, from each named method's energies on r²SCAN+rVV10's structures, with a value for each temperature. The spread is the range of the methods' logarithms. rev-vdW-DF2 and optB88-vdW are close kin, so their agreement shows little. Gases are ideal, with their translation, rigid rotation, symmetry number and spin. Calculated vibrations are r²SCAN+rVV10's harmonic ones, of the whole molecule and of the surface's light atoms that it engages. A small imaginary one counts as real, and any under 50 cm⁻¹ is raised to that. Vibrations from the clean face are r²SCAN+rVV10's harmonic ones for the same sort of state without the inhibitor, so they leave out any entropy that crowding takes. Estimated vibrations come from a rule of ours, which turns a gas's rigid motions into soft vibrations and is fitted to calculated ones, so their prefactors are only typical ones. On 919 calculated states, most of them outside that fit, it misses the free energy's thermal part by 12% on average (about 13-fold in a rate at 280 °C), and by far more with bulky ligands, so it's shifted to match a like calculated state where there is one. Every site is taken to cover 0.2 nm², to match the calculated one, to ignore its neighbours and to trap each molecule that strikes it while it's empty. Desorption follows from that by detailed balance. “At once” marks a constant over kT/h, about 10¹³ s⁻¹, where this theory fails and no spread is given. A reaction's rate is how fast an unreacted site is converted for good, if that were its only reaction. A product can fall back until its by-product leaves, or until a further step uses it up, which is assumed to take a second. Only the time that a site spends unreacted is counted, so a rate can exceed that step's. A layer's group that leaves as a molecule counts as lost only once it's in the gas. An H atom that splits off an arriving molecule on a metal is assumed not to return. The rate includes the wait for a molecule, so it can't exceed the collisions, and methods that all reach that limit may still differ on the barrier. Tunnelling, other conformers and a weakly bound molecule's free gliding are left out, so the spread isn't the whole error. These are single steps on an ideal face, and not rates of growth.", "celsius": [250, 400, 550], "pressures_Pa": {"precursor": 10, "inhibitor": 100, "co-reactant": 100}}, "surfaces": {"CoSi₂(111)": {"is": "bare CoSi₂(111), ending in a Si–Co–Si trilayer", "work_function_eV": {"r²SCAN+rVV10": 5.33}}, "HfO₂": {"is": "amorphous HfO₂ with 6.7 OH per nm²", "note": "This is one patch of 1.2 nm² of one glass, whose sites differ from each other and from other patches'.", "slab's_band_edges_from_the_vacuum_eV": {"r²SCAN+rVV10": {"highest_filled": -5.69, "lowest_empty": -1.4}, "HSE06-D3(BJ)": {"highest_filled": -6.39, "lowest_empty": -1.07}}}}, "precursor_on_the_clean_surfaces": {"CoSi₂(111)": {"cell": "1.10 nm², 81 atoms before the gas, 3×3 k-points and 540 eV", "doubts": ["Some of these results are doubtful; see the notes after them."], "whole_molecule": {"held_by": "2 bonds between its O and the face's Si, 4 bonds between its Mo and the face's Si, 1 bond between its Cl and the face's Si and 2 bonds between its O and the face's Co", "shortest_distances_Å": {"its O to the face's Si": 1.67, "its Mo to the face's Si": 2.53, "its Cl to the face's Si": 2.15}, "its_most_stretched_bond": "Mo–Cl, by 24%", "bader_charge_of_the_bound_molecule_e": -2.61, "binding_energy_eV": {"r²SCAN+rVV10": -3.43, "rev-vdW-DF2": -2.77, "optB88-vdW": -2.69, "spread": "0.74 eV (22%)"}, "vibrations": "calculated", "desorption": {"log10_prefactor_per_second_at_400_C": 18.6, "log10_rate_constant_per_second": {"r²SCAN+rVV10": [-13.1, -6.0, -1.5], "rev-vdW-DF2": [-6.7, -1.0, 2.6], "optB88-vdW": [-6.0, -0.4, 3.0], "spread": [7.1, 5.6, 4.5]}}}, "fastest_reaction_by_r²SCAN+rVV10_at_400_C": {"equation": "MoO₂Cl₂ → MoO₂Cl* + Cl*", "doubts": ["Some of these results are doubtful; see the notes after them."], "sort": "scission of its Mo–Cl bond", "lengths_at_its_top_Å": {"Mo–Cl, parting": 3.5}, "bader_charge_of_the_gas's_atoms_at_its_end_e": -2.59, "reaction_energy_eV": {"r²SCAN+rVV10": -3.38, "rev-vdW-DF2": -2.61, "optB88-vdW": -2.48, "spread": "0.90 eV (27%)"}, "vibrations": "calculated", "log10_prefactor_per_second_at_400_C": 12.6, "notes_on_the_results": {"doubts": ["By r²SCAN+rVV10 at 400 °C its product mostly falls back, so its rate rests on the assumed further step, and would be higher if that is quicker, as when its parts move apart on the metal or one of them desorbs.", "One of its bonds parts where no saddle was located, so its saddle is that of another stage."]}}, "other_reactions": [{"equation": "MoO₂Cl₂ → MoOCl₂* + O*", "doubts": ["Some of these results are doubtful; see the notes after them."], "r²SCAN+rVV10": {"reaction_energy_eV": -2.94}, "notes_on_the_results": {"doubts": ["At 400 °C its product mostly falls back.", "One of its bonds parts where no saddle was located, so its saddle is that of another stage."]}}], "notes_on_the_results": {"doubts": ["The bound molecule has a bond far longer than in the gas (Mo–Cl, by 24%), so it's only loosely called whole."]}}, "HfO₂": {"cell": "1.19 nm², 105 atoms before the gas, 1×1 k-points and 540 eV", "doubts": ["Some of these results are doubtful; see the notes after them."], "whole_molecule": {"held_by": "2 bonds between its Mo and the face's O, 1 bond between its O and the face's Hf, 1 hydrogen bond between its Cl and the face's H and 1 hydrogen bond between its O and the face's H", "shortest_distances_Å": {"its Mo to the face's O": 2.07, "its O to the face's Hf": 2.21, "its Cl to the face's H": 2.14}, "its_most_stretched_bond": "Mo–Cl, by 9%", "bader_charge_of_the_bound_molecule_e": -0.22, "binding_energy_eV": {"r²SCAN+rVV10": -1.92, "rev-vdW-DF2": -1.5, "optB88-vdW": -1.7, "HSE06-D3(BJ)": -1.88, "ωB97M-V": -1.86, "spread": "0.42 eV (22%)"}, "vibrations": "calculated", "desorption": {"log10_prefactor_per_second_at_400_C": 18.1, "log10_rate_constant_per_second": {"r²SCAN+rVV10": [0.8, 4.7, 7.1], "rev-vdW-DF2": [4.8, 7.8, 9.7], "optB88-vdW": [3.0, 6.4, 8.5], "HSE06-D3(BJ)": [1.3, 5.0, 7.4], "ωB97M-V": [1.4, 5.1, 7.5], "spread": [4.0, 3.1, 2.6]}}}, "fastest_reaction_by_r²SCAN+rVV10_at_400_C": {"equation": "O–H* + MoO₂Cl₂ → O–MoO₂Cl* + HCl", "doubts": ["Some of these results are doubtful; see the notes after them."], "sort": "exchange of its Cl with the face's O–H", "lengths_at_its_top_Å": {"O–H, parting": 1.37, "H–Cl, forming": 1.44, "Mo–O, forming": 1.89}, "reaction_energy_with_the_by_product_in_the_gas_eV": {"r²SCAN+rVV10": -1.02, "rev-vdW-DF2": -0.77, "optB88-vdW": -0.89, "HSE06-D3(BJ)": -1.1, "ωB97M-V": -1.01, "spread": "0.33 eV (32%)"}, "the_same_with_the_product_settled_to_a_lower_form_which_the_rates_do_not_use_eV": {"r²SCAN+rVV10": -1.22, "rev-vdW-DF2": -0.93, "optB88-vdW": -1.05, "HSE06-D3(BJ)": -1.31, "ωB97M-V": -1.21, "spread": "0.38 eV (31%)"}, "desorption_barrier_of_the_by_product_eV": {"r²SCAN+rVV10": 0.36, "rev-vdW-DF2": 0.33, "optB88-vdW": 0.36, "HSE06-D3(BJ)": 0.38, "ωB97M-V": 0.28, "spread": "0.10 eV (28%)"}, "vibrations": "calculated", "log10_prefactor_per_second_at_400_C": 12.4, "notes_on_the_results": {"doubts": ["An approximate top stands in for its transition state, so its rate is rough.", "Its top is a saddle that a separate search of ours found, and wasn't converged again here."]}}, "other_reactions": [{"equation": "MoO₂Cl₂ → MoO₂Cl* + Cl*", "doubts": ["Some of these results are doubtful; see the notes after them."], "r²SCAN+rVV10": {"reaction_energy_eV": -1.87}, "notes_on_the_results": {"doubts": ["At 400 °C its product mostly falls back.", "One of its bonds parts where no saddle was located, so its saddle is that of another stage.", "Its saddle is very loose, or another motion's."]}}, {"equation": "O–H* + MoO₂Cl₂ → O–MoOCl₂(OH)*", "doubts": ["Some of these results are doubtful; see the notes after them."], "r²SCAN+rVV10": {"reaction_energy_eV": -1.96}, "notes_on_the_results": {"doubts": ["At 400 °C its product mostly falls back.", "Its reaction energy is that of a lower form of the product, to which no way was calculated."]}}], "notes_on_the_results": {"doubts": ["D3's coefficients for Mo switch near these structures, by a step of about 0.09 eV for each such atom, so HSE06-D3(BJ)'s values are less sure."]}}}, "inhibitor_on_the_clean_surfaces": {"CoSi₂(111)": {"cell": "1.10 nm², 81 atoms before the gas, 3×3 k-points and 510 eV", "whole_molecule": {"held_by": "1 bond between its N and the face's Si", "shortest_distances_Å": {"its N to the face's Si": 2.08}, "its_most_stretched_bond": "Si–N, by 7%", "bader_charge_of_the_bound_molecule_e": -0.04, "binding_energy_eV": {"r²SCAN+rVV10": -1.11, "rev-vdW-DF2": -0.92, "optB88-vdW": -0.97, "spread": "0.19 eV (17%)"}, "vibrations": "calculated", "desorption": {"log10_prefactor_per_second_at_400_C": 18.8, "log10_rate_constant_per_second": {"r²SCAN+rVV10": [9.6, 11.7, 12.9], "rev-vdW-DF2": [11.5, 13.1, "at once"], "optB88-vdW": [10.9, 12.7, "at once"], "spread": [1.9, 1.4, null]}}}, "fastest_reaction_by_r²SCAN+rVV10_at_400_C": {"equation": "SiMe₃(NMe₂) → C₅H₁₄NSi* + H*, by C–H scission", "doubts": ["Some of these results are doubtful; see the notes after them."], "sort": "scission of one of its C–H bonds", "lengths_at_its_top_Å": {"C–H, parting": 1.72}, "bader_charge_of_the_gas's_atoms_at_its_end_e": -0.78, "vibrations": "calculated", "log10_prefactor_per_second_at_400_C": 15.0, "notes_on_the_results": {"doubts": ["By r²SCAN+rVV10 at 400 °C its H could return within a second, so its rate holds only if that H is carried off."]}}, "other_reactions": [{"equation": "SiMe₃(NMe₂) → SiMe₃* + NMe₂*", "notes_on_the_results": {"doubts": ["At 400 °C its product mostly falls back."]}}]}, "HfO₂": {"cell": "1.19 nm², 105 atoms before the gas, 1×1 k-points and 540 eV", "whole_molecule": {"held_by": "1 bond between its N and the face's Hf", "shortest_distances_Å": {"its N to the face's Hf": 2.73}, "its_most_stretched_bond": "Si–N, by 4%", "bader_charge_of_the_bound_molecule_e": 0.02, "binding_energy_eV": {"r²SCAN+rVV10": -1.17, "rev-vdW-DF2": -0.89, "optB88-vdW": -1.18, "HSE06-D3(BJ)": -1.27, "ωB97M-V": -1.31, "spread": "0.42 eV (36%)"}, "vibrations": "calculated", "desorption": {"log10_prefactor_per_second_at_400_C": 19.1, "log10_rate_constant_per_second": {"r²SCAN+rVV10": [9.3, 11.5, 12.9], "rev-vdW-DF2": [12.1, "at once", "at once"], "optB88-vdW": [9.3, 11.5, 12.8], "HSE06-D3(BJ)": [8.4, 10.8, 12.3], "ωB97M-V": [8.0, 10.5, 12.0], "spread": [4.1, null, null]}}}, "fastest_reaction_by_r²SCAN+rVV10_at_400_C": {"equation": "O–H* + SiMe₃(NMe₂) → O–SiMe₃* + HNMe₂", "sort": "exchange of its NMe₂ with the face's O–H", "lengths_at_its_top_Å": {"O–H, parting": 1.67, "H–N, forming": 1.04, "Si–O, forming": 1.85}, "reaction_energy_with_the_by_product_in_the_gas_eV": {"r²SCAN+rVV10": -0.96, "rev-vdW-DF2": -0.85, "optB88-vdW": -0.94, "HSE06-D3(BJ)": -1.02, "ωB97M-V": -0.95, "spread": "0.17 eV (18%)"}, "desorption_barrier_of_the_by_product_eV": {"r²SCAN+rVV10": 0.95, "rev-vdW-DF2": 0.84, "optB88-vdW": 1.01, "HSE06-D3(BJ)": 0.97, "ωB97M-V": 0.93, "spread": "0.17 eV (18%)"}, "vibrations": "calculated", "log10_prefactor_per_second_at_400_C": 11.7}, "other_reactions": [{"equation": "SiMe₃(NMe₂) → SiMe₃* + NMe₂*, with further changes of bonds", "doubts": ["Some of these results are doubtful; see the notes after them."], "notes_on_the_results": {"doubts": ["Bonds other than its own changed too, and the energies include that.", "Its reaction energy is that of a lower form of the product, to which no way was calculated."]}}]}}, "inhibitor_layers": {"CoSi₂(111)": {"form": "a layer of SiC₅H₁₄N and H from SiMe₃(NMe₂), held by C–Si bonds (SiMe₃(NMe₂) → SiC₅H₁₄N* + H*)", "molecules_in_the_cell": 3, "molecules_per_nm2": 2.7, "height_Å": 6.5, "bonds_to_the_face": {"C–Si": {"for_each_molecule": 1.0, "mean_Å": 1.98}}, "share_of_the_face_hidden_from_above": 0.93, "widest_opening_from_above_Å": 1.3, "widest_opening_with_one_missing_Å": 3.6, "energy_of_adding_the_first_eV": {"r²SCAN+rVV10": -1.15, "rev-vdW-DF2": -0.9, "optB88-vdW": -0.94, "spread": "0.25 eV (22%)"}, "loss_by_heat": {"equation": "C₅H₁₄NSi* → CH₃* + C₄H₁₁NSi*", "doubts": ["Only the scission of one of each molecule's Si–C bonds was searched. Its other bonds may part far sooner.", "Some of these results are doubtful; see the notes after them."], "reaction_energy_eV": {"r²SCAN+rVV10": 0.21, "rev-vdW-DF2": 0.39, "optB88-vdW": 0.48, "spread": "0.27 eV (129%)"}, "vibrations": "calculated and estimated", "log10_rate_of_crossing_its_top_per_molecule_per_second": {"r²SCAN+rVV10": [-10.9, -5.6, -2.2], "rev-vdW-DF2": [-10.7, -5.4, -2.1], "optB88-vdW": [-12.1, -6.5, -3.0], "spread": [1.4, 1.1, 0.9]}, "notes_on_the_results": {"doubts": ["In C₅H₁₄NSi* → CH₃* + C₄H₁₁NSi* nothing was followed to the gas. Its products lie where the path ended, which may be far above their lowest places. So the molecule may decompose nearly as fast as it crosses that top."]}}}, "HfO₂": {"height_Å": 3.5, "bonds_to_the_face": {"Si–O": {"for_each_molecule": 1.0, "mean_Å": 1.66}}, "share_of_the_face_hidden_from_above": 0.76, "widest_opening_from_above_Å": 3.5, "widest_opening_with_one_missing_Å": 5.1, "face's_protons_left_in_the_cell": {"O–H": 5}, "energy_of_adding_the_first_eV": {"r²SCAN+rVV10": -1.02, "rev-vdW-DF2": -0.89, "optB88-vdW": -1.01, "HSE06-D3(BJ)": -1.08}, "loss_by_heat": {"equation": "C₃H₉OSi* + H* → C₃H₁₀OSi", "note": "In r²SCAN+rVV10 its top is crossed far faster than this, and the rate is set by the escape of what leaves.", "reaction_energy_with_the_by_product_adsorbed_eV": {"r²SCAN+rVV10": 0.79, "rev-vdW-DF2": 0.72, "optB88-vdW": 0.72, "HSE06-D3(BJ)": 0.78, "ωB97M-V": 0.82, "spread": "0.10 eV (13%)"}, "reaction_energy_with_the_by_product_in_the_gas_eV": {"r²SCAN+rVV10": 2.28, "rev-vdW-DF2": 2.02, "optB88-vdW": 2.25, "HSE06-D3(BJ)": 2.31, "ωB97M-V": 2.36, "spread": "0.34 eV (15%)"}, "vibrations": "calculated", "log10_rate_per_molecule_per_second": {"r²SCAN+rVV10": [-2.8, 1.8, 4.7], "rev-vdW-DF2": [-0.3, 3.8, 6.3], "optB88-vdW": [2.0, 4.9], "HSE06-D3(BJ)": [-3.1, 1.6, 4.5], "ωB97M-V": [-3.6, 1.2, 4.2]}}, "loss_by_H₂": {"equation": "C₃H₉OSi* + H₂ → C₃H₁₀OSi + H*", "reaction_energy_with_the_by_product_in_the_gas_eV": {"r²SCAN+rVV10": 2.01, "rev-vdW-DF2": 1.93, "optB88-vdW": 2.15, "HSE06-D3(BJ)": 1.98, "ωB97M-V": 1.98, "spread": "0.22 eV (11%)"}, "vibrations": "calculated", "log10_rate_per_molecule_per_second": {"r²SCAN+rVV10": [-12.2, -8.9, -6.7], "rev-vdW-DF2": [-12.3, -8.9, -6.8], "optB88-vdW": [-12.9, -9.3, -7.1], "HSE06-D3(BJ)": [-12.2, -8.8, -6.7], "ωB97M-V": [-13.1, -9.6, -7.3], "spread": [0.9, 0.8, 0.6]}}}}, "precursor_on_a_full_layer": {"CoSi₂(111)": {"note": "These take the layer as given, though r²SCAN+rVV10 doesn't show it to stay at 400 or 550 °C.", "cell": "1.10 nm², with 147 atoms in the slab and its layer, 3×3 k-points and a cutoff of 540 eV", "doubts": ["Some of these results are doubtful; see the notes after them."], "not_searched": ["No attack on the inhibitor was searched, since none of the usual sorts suits it and this precursor.", "The products of scission of its Mo–O bond didn't keep their bonds as DFT relaxed them."], "whole_molecule": {"held_by": "no bond or hydrogen bond, going by distances", "shortest_distances_Å": {"its Mo to an inhibitor's H": 3.32}, "height_of_its_Mo_above_the_undisturbed_layer's_highest_heavy_atom_Å": 1.5, "bader_charge_of_the_bound_molecule_e": -0.23, "binding_energy_eV": {"r²SCAN+rVV10": -0.48, "rev-vdW-DF2": -0.48, "optB88-vdW": -0.66, "spread": "0.18 eV (38%)"}, "vibrations": "estimated", "desorption": {"log10_rate_constant_per_second": {"r²SCAN+rVV10": ["at once", "at once", "at once"], "rev-vdW-DF2": ["at once", "at once", "at once"], "optB88-vdW": [11.4, 12.6, "at once"]}}}, "notes_on_the_results": {"doubts": ["The whole precursor also has a lower state between the inhibitors. In r²SCAN+rVV10 it lies at -1.51 eV from the gas, and a held structure on that way in at -0.13. The rates don't wait in it, and so may be too high where it's cool."]}}, "HfO₂": {"note": "These take the layer as given, though r²SCAN+rVV10 doesn't show it to stay at 400 or 550 °C.", "cell": "1.19 nm², with 141 atoms in the slab and its layer, 1×1 k-points and a cutoff of 540 eV", "not_searched": ["The clean face's reaction O–H* + MoO₂Cl₂ → O–MoOCl₂(OH)* wasn't searched here."], "whole_molecule": {"held_by": "bonding of its Mo to the face's O and hydrogen bonding of its O to the face's H", "shortest_distances_Å": {"its O to the face's H": 1.75, "its Mo to the face's O": 2.07}, "height_of_its_Mo_above_the_undisturbed_layer's_highest_heavy_atom_Å": -3.2, "bader_charge_of_the_bound_molecule_e": -0.25, "binding_energy_eV": {"r²SCAN+rVV10": -1.19, "rev-vdW-DF2": -0.83, "optB88-vdW": -1.09, "HSE06-D3(BJ)": -1.43, "spread": "0.60 eV (50%)"}, "vibrations": "estimated", "desorption": {"log10_prefactor_per_second_at_400_C": 17.8, "log10_rate_constant_per_second": {"r²SCAN+rVV10": [6.8, 9.2, 10.8], "rev-vdW-DF2": [10.3, 12.0, 13.0], "optB88-vdW": [7.7, 10.0, 11.4], "HSE06-D3(BJ)": [4.5, 7.5, 9.4], "spread": [5.8, 4.5, 3.6]}}}, "fastest_reaction_by_r²SCAN+rVV10_at_400_C": {"equation": "O–H* + MoO₂Cl₂ → O–MoO₂Cl* + HCl", "doubts": ["Some of these results are doubtful; see the notes after them."], "sort": "exchange of its Cl with the face's O–H", "lengths_at_its_top_Å": {"O–H, parting": 2.22, "H–Cl, forming": 1.3, "Mo–O, forming": 1.89}, "reaction_energy_with_the_by_product_in_the_gas_eV": {"r²SCAN+rVV10": -0.33, "rev-vdW-DF2": -0.16, "optB88-vdW": -0.36, "HSE06-D3(BJ)": -0.64, "spread": "0.48 eV (145%)"}, "vibrations": "calculated and from the clean face and estimated", "log10_prefactor_per_second_at_400_C": 13.2, "notes_on_the_results": {"doubts": ["Its saddle wasn't followed down to the reactants and the products.", "In the learned potential its products didn't keep the equation's bonds while they lay together on the surface, so only their energy apart is given.", "Other bonds changed too, or an inhibitor was pushed up, and the energies include that."]}}, "other_reactions": [{"equation": "MoO₂Cl₂ → MoO₂Cl* + Cl*", "doubts": ["Some of these results are doubtful; see the notes after them."], "notes_on_the_results": {"doubts": ["At 400 °C its product mostly falls back.", "Other bonds changed too, or an inhibitor was pushed up, and the energies include that."]}}, {"equation": "O–[C₃H₉Si]* + MoO₂Cl₂ → O–MoOCl₂(O[C₃H₉Si])*, where the inhibitor's group is in square brackets", "doubts": ["Some of these results are doubtful; see the notes after them."], "notes_on_the_results": {"doubts": ["At 400 °C its product mostly falls back.", "Its saddle wasn't followed down to the reactants and the products."]}}]}}, "precursor_on_a_layer_with_one_molecule_missing": {"CoSi₂(111)": {"note": "These take the layer as given, though r²SCAN+rVV10 doesn't show it to stay at 400 or 550 °C.", "cell": "1.10 nm², with 125 atoms in the slab and its layer, 3×3 k-points and a cutoff of 540 eV", "not_searched": ["No further reaction was searched, since in the learned potential the precursor reacts freely with the face itself."], "whole_molecule": {"held_by": "bonding of its O to the face's Si, bonding of its Cl to the face's Si and bonding of its Mo to the face's Si", "shortest_distances_Å": {"its Cl to the face's Si": 2.26, "its O to the face's Si": 1.71}, "height_of_its_Mo_above_the_undisturbed_layer's_highest_heavy_atom_Å": -3.9, "bader_charge_of_the_bound_molecule_e": -1.95, "binding_energy_eV": {"r²SCAN+rVV10": -2.81, "rev-vdW-DF2": -2.28, "optB88-vdW": -2.37, "spread": "0.53 eV (19%)"}, "vibrations": "estimated", "desorption": {"log10_prefactor_per_second_at_400_C": 19.3, "log10_rate_constant_per_second": {"r²SCAN+rVV10": [-7.0, -1.1, 2.6], "rev-vdW-DF2": [-1.9, 2.9, 5.8], "optB88-vdW": [-2.7, 2.2, 5.3], "spread": [5.1, 4.0, 3.2]}}}}, "HfO₂": {"note": "These take the layer as given, though r²SCAN+rVV10 doesn't show it to stay at 400 or 550 °C.", "cell": "1.19 nm², with 129 atoms in the slab and its layer, 1×1 k-points and a cutoff of 540 eV", "doubts": ["Some of these results are doubtful; see the notes after them."], "not_searched": ["The clean face's reaction O–H* + MoO₂Cl₂ → O–MoOCl₂(OH)* wasn't searched here."], "whole_molecule": {"held_by": "bonding of its Mo to the face's O, bonding of its O to the face's Hf and hydrogen bonding of its Cl to the face's H", "shortest_distances_Å": {"its Mo to the face's O": 2.08, "its O to the face's Hf": 2.37}, "height_of_its_Mo_above_the_undisturbed_layer's_highest_heavy_atom_Å": -3.4, "bader_charge_of_the_bound_molecule_e": -0.22, "binding_energy_eV": {"r²SCAN+rVV10": -1.61, "rev-vdW-DF2": -1.21, "optB88-vdW": -1.47, "HSE06-D3(BJ)": -1.74, "spread": "0.53 eV (33%)"}, "vibrations": "estimated", "desorption": {"log10_prefactor_per_second_at_400_C": 18.7, "log10_rate_constant_per_second": {"r²SCAN+rVV10": [3.4, 6.8, 9.0], "rev-vdW-DF2": [7.2, 9.8, 11.4], "optB88-vdW": [4.7, 7.8, 9.8], "HSE06-D3(BJ)": [2.1, 5.8, 8.1], "spread": [5.1, 4.0, 3.3]}}}, "fastest_reaction_by_r²SCAN+rVV10_at_400_C": {"equation": "O–H* + MoO₂Cl₂ → O–MoO₂Cl* + HCl", "sort": "exchange of its Cl with the face's O–H", "lengths_at_its_top_Å": {"O–H, parting": 1.11, "H–Cl, forming": 1.7, "Mo–O, forming": 1.92}, "reaction_energy_with_the_by_product_in_the_gas_eV": {"r²SCAN+rVV10": -0.74, "rev-vdW-DF2": -0.57, "optB88-vdW": -0.72, "HSE06-D3(BJ)": -0.94, "spread": "0.37 eV (50%)"}, "desorption_barrier_of_the_by_product_eV": {"r²SCAN+rVV10": 0.41, "rev-vdW-DF2": 0.37, "optB88-vdW": 0.47, "HSE06-D3(BJ)": 0.44, "spread": "0.10 eV (24%)"}, "vibrations": "calculated and from the clean face and estimated", "log10_prefactor_per_second_at_400_C": 13.2}, "other_reactions": [{"equation": "MoO₂Cl₂ → MoO₂Cl* + Cl*", "doubts": ["Some of these results are doubtful; see the notes after them."], "notes_on_the_results": {"doubts": ["Its top is a constrained structure, and no saddle.", "At 400 °C its product mostly falls back.", "No top was located before its product, and none is given. A constrained structure beyond that product stands in for one in its rates, which would be about the same without it.", "Other bonds changed too, or an inhibitor was pushed up, and the energies include that."]}}, {"equation": "O–[C₃H₉Si]* + MoO₂Cl₂ → O–MoOCl₂(O[C₃H₉Si])*, where the inhibitor's group is in square brackets", "r²SCAN+rVV10": {"reaction_energy_eV": -1.46}}], "notes_on_the_results": {"doubts": ["D3's coefficients for Mo switch near these structures, by a step of about 0.12 eV for each such atom, so HSE06-D3(BJ)'s values are less sure."]}}}}